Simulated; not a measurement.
{"formula": "MnPtAuZn", "space_group": "I-4m2", "property": "magnetic ground state among collinear orders", "method": {"name": "r²SCAN", "program": "dft", "known_error": "On metals of V to Ni other than oxides and halides in our tests, it told rightly whether a magnet has a net moment or is an antiferromagnet in 82 of 96, made strong magnets' net moments 14% too large on average, and gave moments to 13 of 22 that have no magnetic order. Its competing phases and elements may have used any of our builds. Put on one zero, their energies agreed within 0.13 meV per atom in nine of ten, but about one magnetic run in fifty ended in another state."}, "notes": ["The moments are spins alone, and a site's is that within a sphere whose radius is about 0.4 of its atom's shortest bond.", "The values with spin–orbit coupling rest on a further run, with no atom moved and the spins started along c. All the others leave it out.", "Plain r²SCAN's moments in the antiferromagnetic metals that we tested were about right where the measured ones are large, but 1 to 2 μB too high where those are about 2 μB or less. Plain r²SCAN also gives moments, small or large, to many metals that have no magnetic order."], "caution": "Some of these results are doubtful; see the notes after them.", "structure": {"cell": {"a": 4.644, "c": 5.663}, "sites": [["Mn", "2a", 0, 0, 0], ["Pt", "2c", 0, 0.5, 0.25], ["Au", "2d", 0, 0.5, 0.75], ["Zn", "2b", 0, 0, 0.5]], "relaxed_in": "r²SCAN", "starting_structure": "a calculated one from the Alexandria database"}, "values": {"magnetic_order": "antiferromagnetic", "kind_of_order_is_decided_in_this_method": true, "net_moment_μB_per_formula_unit": 0.0, "site_moments_μB": {"Mn": [4.11, -4.11]}, "with_spin_orbit": {"sizes_of_spin_moments_μB": {"Mn": 4.09}}, "without_it_on_the_same_k_points": {"sizes_of_spin_moments_μB": {"Mn": 4.11}}, "list_of_orders_from_another_structure_or_filling": [{"order": "the ground state's order (spins opposed in 2/3 of the Mn–Mn pairs at 4.42 Å and 1/3 at 6.25 Å)", "energy_meV_per_magnetic_atom": -20}, {"order": "spins opposed in half of the Mn–Mn pairs at 4.42 Å and all at 6.25 Å", "energy_meV_per_magnetic_atom": -2.0}, {"order": "parallel spins", "energy_meV_per_magnetic_atom": 0}, {"order": "spins opposed in 2/3 of the Mn–Mn pairs at 4.42 Å and none at 6.25 Å", "energy_meV_per_magnetic_atom": 20}]}, "ground_state": {"method": "r²SCAN", "program": "dft", "energy_above_hull_meV_per_atom": 46}, "notes_on_the_results": {"notes": ["By their coarse meshes of k-points, the list's energies can be several meV off.", "The runs in the list of orders had another structure, spin state or filling of the orbitals than the ground state, so their energies don't measure the coupling of its spins.", "The crystal's relaxation began in space group F-43m with 4 atoms in the primitive cell, and didn't keep that symmetry.", "Spins are opposed in half of the Mn–Mn pairs at 4.34 Å and in all at 4.64 Å. The spins form (111) layers 1.4 Å apart, two up and two down. In the usual cubic axes of the undistorted crystal, they are (210) layers.", "This is the lowest state found from four collinear starts. The list's distances and energies, per Mn, are from rougher runs with fewer k-points, on the structure to which parallel spins first relaxed. With the two compared states relaxed and with the full k-points, this state lies 28 meV per Mn below parallel spins.", "Parallel spins gain 27 meV per Mn by a distortion that changes the crystal's symmetry, to which an opposed order led, and the comparison allows for that."]}}